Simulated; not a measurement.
{"formula": "Hf3ZrS8", "space_group": "R-3m", "property": "point defect", "of": {"defect": "Cl on S's site", "site": ["S", "6c", 0, 0, 0.2463]}, "method": {"name": "r²SCAN+rVV10 supercell at one k-point, searched from several starting structures in PBEsol, corrected for its size, and set against HSE06's band edges", "program": "VASP 6.6.1, with our DFT code for the band edges and the permittivity, and pydefect 0.10.1 for the correction"}, "notes": ["Only the nearest neighbours are listed, so longer bonds may be left out.", "The remaining notes are on the crystal's structure and ground state.", "The gap in r²SCAN+rVV10 is typically 20 to 30% too narrow, by our tests."], "caution": "Some of these results are doubtful; see the notes after them.", "structure": {"cell": {"a": 7.289, "c": 18.011}, "sites": [["Hf", "9d", 0.5, 0, 0.5], ["Zr", "3b", 0, 0, 0.5], ["S", "6c", 0, 0, 0.2463], ["S", "18h", 0.1653, 0.8347, 0.0868]], "relaxed_in": "r²SCAN+rVV10", "starting_structure": "a calculated one from the Alexandria database"}, "values": {"host_band_gap_eV": 1.7, "stable_charges": [1, 0], "transition_levels": [{"charges": "+1/0", "above_valence_band_eV": 1.68, "below_conduction_band_eV": 0.02, "kind": "shallow donor"}], "formation_energy_with_fermi_level_at_valence_band_top_eV": {"+1": -1.23, "0": 0.45}, "formation_energy_with_fermi_level_in_mid_gap_eV": -0.38, "growth_for_these_energies": {"favours_the_defect": "most", "chemical_potentials_from_elements_at_0_K_eV": {"Cl": -2.0, "S": -1.3}, "in_equilibrium_with": ["the phases into which the crystal would decompose, in its place", "solid HfS₂ from the Materials Project", "solid ZrS₂ from the Materials Project", "solid HfCl₄ from the Materials Project", "solid Zr₅S₈ (structure by analogy)"]}}, "ground_state": {"method": "r²SCAN+rVV10", "program": "our DFT code", "energy_above_hull_meV_per_atom": 8, "magnetic_order": "none"}, "notes_on_the_results": {"notes": ["Charges from +1 to −1 were calculated, in a supercell of 48 atoms whose images lie 10.3 Å apart. There, at one mean-value k-point, away from Γ, VASP relaxed ten defect structures with PBEsol, and then, with r²SCAN+rVV10, the best at each charge that the defect held. A relaxation stops, often at its first step in the second functional, once it is predicted to gain under 4 meV more in the first or 8 meV in the second, and that gain is counted. One that runs out of steps may have up to 50 meV left. The size correction (after Kumagai and Oba) uses a static permittivity of 5 to 38 by axis. Of two sites it is on the one that is lowest at a charge of +1, by 0.00 eV in PBEsol. Its other charges were started only there, and on another site its levels may differ.", "Aligned by the mean electrostatic potential, HSE06's valence-band top lies 0.31 eV below r²SCAN+rVV10's, and its conduction-band bottom 0.18 eV above r²SCAN+rVV10's, whose gap is 1.21 eV with the supercell's settings. These values leave out spin–orbit coupling, which hardly changes the ground state's gap. Unless it is said below, a deep level stays put while those edges move, so its depth changes by that edge's shift.", "The level (+1/0) is shallow: no deeper state of its electron was found by a search that began in PBEsol, and a hydrogen-like model with a calculated band mass of 0.6 free-electron masses binds it by roughly 0.022 eV.", "At a charge of +1, it has 3 Hf at 2.69 Å, where S had 3 Hf at 2.55 Å.", "These energies put the crystal 8 meV per atom above its competing phases of other formulas, which is within the functional's error, so it is taken as level with them, which narrows the chemical potentials' range or fixes them.", "At a charge of −1 the extra electrons spread widely from each of the search's usual starting structures that settled in PBEsol, whose conduction band lies too low. So three distorted starting structures were relaxed again at a k-point where that band lies 0.27 eV higher. None gave a settled structure with those electrons localised in the gap. A DX centre isn't ruled out.", "Cl₂ is taken as no richer than at 1000 K and 1 bar, and all else is at 0 K. With the Fermi level less than 1.23 eV above the valence-band top its energy is below zero, so it would form until it had pushed the Fermi level back."], "on_the_method": {"known_error": "Twenty donors' levels were 0.15 eV from measured ones on average, but the seven deeper than 0.1 eV were 0.4 off and the worst 1.4; formation energies were 0.5 eV off for Schottky and Frenkel pairs, nearly all in halides, and a like calculation of neutral oxygen vacancies was 0.8 eV off."}}, "run_times": {"this_property": ["Our DFT code, r²SCAN single point, 2 runs (12 atoms): 9 s (50 k-points) and 12 s (5×5×5 k-mesh) on 4 vCPUs (AMD EPYC).", "Our DFT code, r²SCAN single point with band energies, 2 runs (12 atoms, 50 k-points): 11 s (bands at 11 k-points) and 16 s (bands at 33 k-points) on 4 vCPUs (AMD EPYC).", "Our DFT code, HSE06 single point with band energies (12 atoms, 4×4×4 k-mesh, bands at 1 k-point): 67 s on 16 vCPUs (AMD EPYC).", "Our DFT code, r²SCAN single point with band energies (12 atoms, 4×4×4 k-mesh, bands at 4 k-points): 7 s on 4 vCPUs (AMD EPYC).", "Our DFT code, r²SCAN DFPT Γ-point phonons, permittivity and Born charges with their ground state (12 atoms, 108 k-points, 6×6×6 k-mesh for the density and further k-points of its own for the field's response): 78 s on 16 vCPUs (AMD EPYC).", "pydefect, finite-size charge corrections, 9 runs: 2 to 3 s each on 4 vCPUs (AMD EPYC), summing to 25 s.", "Its runs, timed or not, include those on the perfect crystal, and any on an element, but not those behind its hull of competing phases."]}}